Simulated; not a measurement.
{"formula": "CuAlHfS4", "space_group": "Imma", "property": "effective masses", "method": {"name": "r²SCAN without spin–orbit coupling or phonons, as the bare bands' conductivity masses, averaged over each edge's carriers at 300 K", "program": "The DFT code and BoltzTraP2 26.3.1"}, "notes": ["A carrier's mass is the harmonic mean over directions.", "The distance to the next band is the least at one k-point, among the states within 0.1 eV of the edge.", "The remaining notes are on the crystal's structure and ground state.", "r²SCAN puts Cu's and Ag's filled d levels too high, so such a compound's gap is typically 0.6 to 1.1 eV too narrow, and can close."], "caution": "Some of these results are doubtful; see the notes after them.", "values": {"electron_mass_mₑ": 0.27, "electron_masses_by_direction_mₑ": {"along a": 0.16, "along b": 0.41, "along c": 0.44}, "electron_density_of_states_mass_mₑ": 0.27, "effective_density_of_conduction_states_at_300_K_per_cm3": 3.6e+18, "conduction_bottom_at": "Γ", "distance_to_the_next_conduction_band_eV": 0.55, "hole_mass_mₑ": 0.73, "hole_masses_by_direction_mₑ": {"along a": 0.64, "along c": 0.74, "along b": 0.83}, "hole_density_of_states_mass_mₑ": 1.0, "effective_density_of_valence_states_at_300_K_per_cm3": 2.5e+19, "valence_top_at": "Γ", "distance_to_the_next_valence_band_eV": 0.0}, "structure": {"cell": {"a": 7.129, "b": 7.208, "c": 10.253}, "sites": [["Cu", "4e", 0, 0.25, 0.6332], ["Al", "4c", 0.25, 0.25, 0.25], ["Hf", "4a", 0, 0, 0], ["S", "8h", 0, 0.0218, 0.2481], ["S", "8i", 0.2486, 0.25, 0.0067]], "relaxed_in": "r²SCAN", "starting_structure": "a calculated one from the Alexandria database"}, "ground_state": {"method": "r²SCAN", "program": "dft", "energy_above_hull_meV_per_atom": 40, "magnetic_order": "none"}, "notes_on_the_results": {"notes": ["The gap of these bands, 0.37 eV, is well under HSE06's with spin–orbit coupling, 1.08, so a light band's mass is probably too light."], "on_the_method": {"known_error": "These bands' gap is far from HSE06's, which our tests don't cover, and a light band's mass can then be off by a factor of two or more."}}, "run_times": {"this_property": ["r²SCAN single point with band energies, 6 runs (14 atoms, 108 k-points): from 8 s (bands at 40 k-points) to 18 s (bands at 320 k-points) on 16 vCPUs, summing to 89 s.", "BoltzTraP2, band interpolation and Boltzmann transport (14 atoms, 4 bands, 677 irreducible k-points): 26 s on 4 vCPUs (AMD EPYC).", "Together these used 25 vCPU-minutes."]}}